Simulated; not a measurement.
{"material": "amorphous SiO₂/largely crystalline HfO₂ with an oxide layer of 75% Pb and 25% Th", "family": "dipole layers between amorphous silica and largely crystalline hafnia", "design": {"dopant": "Pb", "codopant": "Th", "share": 25}, "added_cations_1e14_per_cm2": {"Pb": 5.44, "Th": 1.81}, "method": "Learned potentials made this structure. NEP89 quenched the two films, and PET-MAD relaxed them, and then, with every mass set to 25 u, melted the middle of the stack at 5000 K, held it at 3200 K for 4.5 ps, cooled it to 1400 K in 9 ps and then to 100 K, and relaxed it. r²SCAN at 500 eV (PAW, Γ point, dipole correction) then relaxed it for up to 12 steps, towards 0.12 eV/Å. Atoms tagged 0 stayed where the potentials put them, and those tagged 2 moved as one body. The undoped stacks' and crystalline oxides' values were calculated beforehand in the DFT code, with the same PAW files. A threshold shift is the vacuum step of a blank, which is the same stack with a layer of HfO₂, less this stack's.", "check_against_measurements": "This method missed its check: for six elements, differences between mean shifts were 0.32 V off, where 0.25 was allowed and predicting no change gives 0.44. That supports a large change's direction, and not its size. The other quantities are unchecked. No measured shift was compared for Pb. No measured shift was compared for Th.", "limits": "There is no silicon channel, gate metal or fixed charge, and the layer was put at the interface by hand. The potentials have no explicit long-range electrostatics. PET-MAD's energies favour large dipoles more than r²SCAN's do, so it probably exaggerates differences between layers. The slab's free faces can set its gap. The melt's height is fixed by an assumed volume for each oxide, which the added thickness mostly repeats.", "note": "This is one small glass. Its step scatters from glass to glass by 0.6 to 1.2 V, depending on the layer, so only the mean of many is a prediction. A state's shares are as the DFT code divides it among the atoms, and another division would give other shares.", "zero_of_the_shifts": "The blank only adds HfO₂ to HfO₂, which should shift nothing, yet its vacuum step lies 0.26 ± 0.05 V from that of the stack with no layer, for an unknown cause. So the zero of these shifts is unsure by about that much, and those from the blank were mostly more negative than the measured ones.", "threshold_shift_of_all_cells_V": {"mean": -0.705, "standard_error": 0.078, "cells": 128, "mean_from_the_stack_with_no_layer": -0.44}, "r2SCAN": {"vacuum_step_hafnia_less_silica_eV": -0.263, "slab_gap_eV": 4.002, "highest_filled_state_shares": {"O": 0.79, "Si": 0.01, "Hf": 0.04, "Pb": 0.16, "Th": 0.0}, "lowest_empty_state_shares": {"O": 0.47, "Si": 0.03, "Hf": 0.06, "Pb": 0.41, "Th": 0.03}, "threshold_shift_V": -1.032, "largest_force_left_eV_per_angstrom": 0.456, "dopants": {"Pb": {"effective_coordination_number": 4.16, "oxygen_bond_angstrom": 2.428, "share_of_its_oxygens_on_Si": 0.48, "share_of_its_oxygens_on_Hf": 0.7}, "Th": {"effective_coordination_number": 5.03, "oxygen_bond_angstrom": 2.3, "share_of_its_oxygens_on_Si": 0.73, "share_of_its_oxygens_on_Hf": 0.27}}, "Si_O_Si_bridges": 40, "oxygens_on_one_Si": 16, "O_O_bonds": 0}, "structure_from_the_learned_potentials": {"cell_angstrom": [10.5, 10.5, 30.0], "elements": "O O Si O O O O Si O O O Si O O O Si O Si Si O O O O O O O Si O Si Si O O O Si O O Si O Si O Si O O O O Si O O Si O Si O O O O Si O O Si O O Si Si O O Si Si O Si Si O O O O Hf O O O O O O O O O Hf Hf O Hf Hf O O Hf O Hf O O O Hf O Hf Hf O O O O O O Hf Hf O O O Hf Hf O O Hf O Hf O O Hf O O O Hf O O O O Hf Hf O Hf O O O Hf O O O O Hf Hf O Pb O Pb O Pb Pb O Pb O O O O O O Th Th Pb", "tags": "100010011000011001001011001001101010111110011001111100111000010011110011221211122212221211122112112121212221221112121211222212211112221121112121111111111111111111", "positions_angstrom": [[6.285, 9.077, 10.098], [10.329, 9.98, 5.656], [3.38, 1.358, 6.359], [6.757, 5.049, 8.553], [0.979, 9.101, 9.942], [6.169, 8.656, 5.855], [4.841, 9.188, 8.038], [2.749, 3.07, 11.837], [3.838, 6.72, 10.523], [3.032, 5.545, 5.43], [8.821, 7.913, 5.732], [7.364, 7.682, 6.399], [7.902, 3.769, 6.584], [8.074, 7.173, 10.471], [5.144, 8.95, 14.431], [0.332, 0.782, 6.474], [10.494, 8.426, 7.764], [4.13, 2.104, 9.35], [10.331, 9.633, 8.853], [9.469, 2.91, 8.58], [8.98, 4.668, 10.697], [4.723, 3.605, 9.18], [5.754, 4.944, 11.125], [5.226, 0.939, 9.684], [10.488, 4.592, 6.876], [1.016, 7.548, 5.465], [8.875, 3.165, 10.101], [3.54, 8.05, 6.093], [9.413, 3.357, 7.019], [4.395, 5.699, 11.632], [8.01, 7.31, 16.356], [0.295, 0.471, 8.078], [9.63, 2.08, 11.06], [10.304, 8.426, 6.134], [3.511, 9.703, 10.322], [1.853, 0.997, 6.038], [2.074, 9.666, 11.103], [10.386, 7.14, 17.521], [4.839, 2.292, 14.092], [7.737, 9.932, 14.359], [0.249, 1.598, 12.166], [9.912, 2.078, 6.152], [6.963, 6.157, 6.095], [7.238, 2.968, 10.055], [0.999, 4.883, 9.391], [3.625, 4.202, 6.197], [1.872, 6.428, 7.596], [1.239, 2.9, 12.405], [7.646, 8.384, 9.518], [2.959, 2.273, 10.443], [6.151, 4.15, 9.763], [1.318, 0.506, 11.547], [3.558, 1.579, 7.966], [3.666, 2.724, 5.507], [5.49, 3.712, 14.502], [4.948, 9.83, 9.543], [3.813, 2.457, 12.864], [4.324, 0.111, 5.892], [2.386, 6.914, 6.112], [5.187, 4.408, 6.564], [7.48, 7.823, 7.998], [8.804, 6.098, 11.486], [4.714, 9.126, 6.436], [2.556, 3.998, 7.42], [2.148, 8.5, 12.214], [6.167, 10.169, 14.611], [9.252, 8.168, 16.997], [3.999, 1.959, 15.45], [6.7, 4.818, 6.941], [1.29, 4.928, 7.832], [10.32, 6.649, 11.673], [8.844, 9.547, 9.487], [6.445, 5.75, 24.505], [1.195, 8.504, 22.744], [4.607, 0.879, 17.257], [1.187, 5.777, 22.553], [2.745, 7.176, 16.937], [4.428, 6.304, 13.112], [3.203, 2.36, 17.702], [4.699, 8.506, 22.733], [4.698, 0.531, 22.548], [6.446, 0.5, 24.5], [9.868, 9.272, 15.95], [2.943, 5.752, 24.499], [9.948, 9.624, 23.042], [8.194, 1.787, 24.138], [6.485, 9.771, 20.862], [8.194, 7.036, 24.135], [9.919, 3.72, 18.758], [1.366, 4.86, 18.721], [10.403, 4.064, 16.8], [4.695, 1.789, 24.131], [4.694, 3.255, 22.742], [2.67, 3.376, 19.367], [6.431, 4.394, 20.8], [9.945, 8.189, 24.57], [3.476, 7.249, 19.6], [8.338, 9.277, 20.138], [6.443, 8.192, 24.557], [4.667, 0.308, 20.495], [4.695, 7.041, 24.126], [5.504, 1.614, 19.237], [6.443, 2.942, 24.566], [8.081, 4.82, 18.634], [1.191, 3.252, 22.742], [9.942, 5.747, 24.505], [8.201, 8.501, 22.744], [1.313, 0.491, 20.363], [9.94, 4.371, 23.035], [9.942, 2.94, 24.562], [4.531, 9.845, 18.723], [3.075, 4.612, 20.924], [1.171, 5.8, 16.623], [2.942, 4.372, 23.035], [8.457, 2.272, 18.809], [2.948, 8.191, 24.556], [2.887, 8.752, 18.203], [9.948, 0.499, 24.514], [4.659, 5.845, 20.279], [2.922, 9.751, 20.937], [2.943, 2.941, 24.562], [2.948, 9.624, 23.031], [8.201, 0.526, 22.557], [4.696, 5.776, 22.549], [9.993, 10.048, 20.872], [1.193, 1.788, 24.134], [2.95, 0.5, 24.499], [6.043, 2.883, 17.075], [3.067, 1.707, 20.463], [9.024, 7.49, 20.322], [6.714, 3.202, 18.918], [6.445, 4.373, 23.036], [8.192, 3.248, 22.742], [1.192, 7.038, 24.134], [4.551, 4.523, 18.665], [9.799, 4.672, 20.674], [8.192, 5.776, 22.553], [8.013, 5.788, 20.404], [6.366, 6.852, 19.744], [1.378, 6.621, 14.812], [1.191, 0.529, 22.553], [1.346, 9.809, 18.778], [6.452, 9.624, 23.031], [4.571, 4.134, 16.417], [8.513, 9.184, 18.14], [7.495, 5.266, 14.845], [10.136, 0.955, 13.493], [1.046, 6.597, 20.34], [2.62, 4.401, 15.986], [1.622, 2.365, 15.946], [6.055, 7.636, 17.399], [5.248, 5.964, 16.0], [8.565, 0.685, 16.219], [0.803, 2.3, 19.409], [8.035, 6.037, 12.877], [3.343, 9.917, 16.57], [5.782, 1.023, 13.764], [6.202, 0.103, 16.233], [3.041, 4.664, 11.646], [3.374, 7.555, 14.62], [1.639, 6.646, 10.544], [9.723, 9.146, 13.629]]}, "structure_after_r2SCAN": {"cell_angstrom": [10.5, 10.5, 30.0], "elements": "O O Si O O O O Si O O O Si O O O Si O Si Si O O O O O O O Si O Si Si O O O Si O O Si O Si O Si O O O O Si O O Si O Si O O O O Si O O Si O O Si Si O O Si Si O Si Si O O O O Hf O O O O O O O O O Hf Hf O Hf Hf O O Hf O Hf O O O Hf O Hf Hf O O O O O O Hf Hf O O O Hf Hf O O Hf O Hf O O Hf O O O Hf O O O O Hf Hf O Hf O O O Hf O O O O Hf Hf O Pb O Pb O Pb Pb O Pb O O O O O O Th Th Pb", "tags": "100010011000011001001011001001101010111110011001111100111000010011110011221211122212221211122112112121212221221112121211222212211112221121112121111111111111111111", "positions_angstrom": [[6.299, 9.137, 10.078], [10.329, 9.98, 5.656], [3.38, 1.358, 6.359], [6.757, 5.049, 8.553], [1.001, 9.161, 9.902], [6.169, 8.656, 5.855], [4.841, 9.188, 8.038], [2.849, 3.16, 11.698], [4.043, 6.79, 10.475], [3.032, 5.545, 5.43], [8.821, 7.913, 5.732], [7.364, 7.682, 6.399], [7.902, 3.769, 6.584], [8.01, 7.183, 10.472], [5.3, 9.161, 13.656], [0.332, 0.782, 6.474], [10.494, 8.426, 7.764], [4.08, 2.135, 9.345], [10.331, 9.633, 8.853], [9.469, 2.91, 8.58], [8.968, 4.704, 10.692], [4.723, 3.605, 9.18], [5.84, 4.96, 11.132], [5.166, 0.976, 9.734], [10.488, 4.592, 6.876], [1.016, 7.548, 5.465], [8.9, 3.196, 10.106], [3.54, 8.05, 6.093], [9.413, 3.357, 7.019], [4.52, 5.778, 11.649], [8.608, 7.248, 15.885], [0.295, 0.471, 8.078], [9.735, 2.2, 11.082], [10.304, 8.426, 6.134], [3.498, 9.7, 10.253], [1.853, 0.997, 6.038], [2.071, 9.76, 11.025], [10.918, 7.228, 17.21], [5.155, 2.284, 13.617], [8.002, 9.794, 13.824], [0.362, 1.703, 12.163], [9.912, 2.078, 6.152], [6.963, 6.157, 6.095], [7.268, 2.966, 10.052], [1.029, 4.878, 9.387], [3.625, 4.202, 6.197], [1.872, 6.428, 7.596], [1.424, 2.954, 12.456], [7.636, 8.403, 9.512], [2.77, 2.419, 10.248], [6.167, 4.139, 9.766], [1.37, 0.603, 11.473], [3.558, 1.579, 7.966], [3.666, 2.724, 5.507], [5.699, 3.732, 14.062], [4.958, 9.864, 9.529], [4.131, 2.433, 12.357], [4.324, 0.111, 5.892], [2.386, 6.914, 6.112], [5.187, 4.408, 6.564], [7.48, 7.823, 7.998], [8.927, 6.172, 11.387], [4.714, 9.126, 6.436], [2.556, 3.998, 7.42], [2.157, 8.61, 12.144], [6.46, 10.191, 14.024], [9.737, 8.186, 16.639], [4.261, 1.773, 14.873], [6.7, 4.818, 6.941], [1.29, 4.928, 7.832], [10.444, 6.762, 11.28], [8.851, 9.542, 9.481], [6.768, 5.752, 23.967], [1.518, 8.506, 22.206], [4.97, 0.879, 16.713], [1.51, 5.779, 22.015], [3.16, 7.142, 16.341], [4.489, 6.441, 13.087], [3.563, 2.375, 17.157], [5.022, 8.508, 22.195], [5.021, 0.533, 22.01], [6.769, 0.502, 23.962], [10.294, 9.307, 15.593], [3.266, 5.754, 23.961], [10.271, 9.626, 22.504], [8.516, 1.789, 23.599], [6.779, 9.739, 20.343], [8.517, 7.038, 23.597], [10.237, 3.699, 18.231], [1.69, 4.823, 18.189], [10.64, 4.186, 16.256], [5.018, 1.791, 23.593], [5.017, 3.257, 22.204], [3.006, 3.358, 18.85], [6.759, 4.376, 20.266], [10.268, 8.191, 24.031], [3.851, 7.212, 19.019], [8.656, 9.202, 19.711], [6.766, 8.194, 24.018], [4.983, 0.262, 19.953], [5.018, 7.043, 23.588], [5.861, 1.57, 18.739], [6.766, 2.944, 24.028], [8.396, 4.802, 18.08], [1.514, 3.254, 22.204], [10.265, 5.749, 23.967], [8.524, 8.503, 22.206], [1.623, 0.482, 19.818], [10.263, 4.373, 22.497], [10.265, 2.942, 24.024], [4.806, 9.847, 18.14], [3.391, 4.621, 20.392], [1.514, 5.806, 16.104], [3.265, 4.374, 22.497], [8.778, 2.274, 18.327], [3.271, 8.193, 24.018], [3.201, 8.706, 17.696], [10.271, 0.501, 23.976], [5.001, 5.815, 19.757], [3.236, 9.72, 20.394], [3.266, 2.943, 24.024], [3.271, 9.626, 22.493], [8.524, 0.528, 22.019], [5.019, 5.778, 22.011], [10.327, 10.013, 20.346], [1.516, 1.79, 23.596], [3.272, 0.502, 23.96], [6.289, 2.754, 16.557], [3.389, 1.681, 19.922], [9.396, 7.42, 19.875], [7.026, 3.148, 18.39], [6.768, 4.375, 22.498], [8.514, 3.25, 22.204], [1.515, 7.04, 23.595], [4.879, 4.457, 18.199], [10.125, 4.646, 20.124], [8.515, 5.778, 22.015], [8.339, 5.748, 19.866], [6.721, 6.865, 19.222], [1.373, 6.806, 14.415], [1.514, 0.531, 22.015], [1.691, 9.827, 18.229], [6.775, 9.626, 22.493], [4.926, 4.153, 15.948], [8.845, 9.058, 17.747], [8.137, 5.109, 14.88], [10.319, 1.081, 13.5], [1.351, 6.597, 19.795], [2.946, 4.428, 15.478], [1.94, 2.372, 15.466], [6.551, 7.673, 16.904], [6.112, 5.701, 15.916], [9.019, 0.716, 15.362], [1.127, 2.279, 18.855], [8.523, 6.293, 12.943], [3.595, 9.783, 15.967], [6.245, 1.144, 13.271], [6.416, 0.02, 15.651], [3.138, 4.766, 11.594], [3.393, 8.091, 14.225], [1.862, 6.685, 10.36], [9.927, 8.453, 13.442]]}, "run_times": ["melt and quench of 2 cells with the learned potential PET-MAD, 64 runs (162 atoms): 2,107 to 6,017 s each on 4 vCPUs (AMD EPYC, Intel Xeon).", "r²SCAN relaxation, 128 runs (162 atoms): 150 to 1,161 s each on 16 vCPUs (AMD EPYC, Intel Xeon).", "HSE06 single point, 4 runs (162 atoms): 513 to 1,019 s each on 16 vCPUs (AMD EPYC, Intel Xeon)."]}